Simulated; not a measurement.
{"formula": "BaCaSbI", "space_group": "R-3m", "property": "spin–orbit splittings at the band edges", "method": {"name": "r²SCAN with spin–orbit coupling", "program": "dft", "known_error": "In our tests on 11 semiconductors with no atom heavier than tellurium, r²SCAN's split-off energies were typically 5% under the measured ones (in Carrier and Wei, arXiv:cond-mat/0403409), while its gaps are usually too narrow, and its spin splittings have had only one test against measurement (Sakano et al., arXiv:1205.3005)."}, "notes": ["The bands, and so the gap, were made self-consistent with spin–orbit coupling, with no atom moved.", "The crystal has an inversion, which with time reversal keeps every level twofold, so no band's spins are split.", "Coordinates of k are in the reciprocal axes of the conventional cell.", "The remaining notes are on the crystal's structure and ground state.", "The gap in r²SCAN+rVV10 is typically 20 to 30% too narrow, by our tests.", "With spin–orbit coupling a gap in r²SCAN+rVV10 is usually too narrow, so it needn't be nearer the real one than the gap without."], "caution": "Some of these results are doubtful; see the notes after them.", "structure": {"cell": {"a": 5.21, "c": 43.237}, "sites": [["Ba", "6c", 0, 0, 0.0962], ["Ca", "6c", 0, 0, 0.3068], ["Sb", "6c", 0, 0, 0.381], ["I", "6c", 0, 0, 0.1994]], "relaxed_in": "r²SCAN+rVV10", "starting_structure": "a calculated one from the Alexandria database"}, "values": {"r²SCAN_gap_without_the_coupling_eV": 2.15, "r²SCAN_gap_with_the_coupling_eV": 1.99, "valence_top_at": "zone-boundary point k = (0, 0, 1.5)", "conduction_bottom_at": "zone-boundary point k = (0, 0.5, 1)", "valence_spin_splitting_meV": 0, "valence_spin_splitting_coefficient_α_eV_Å": 0, "conduction_spin_splitting_meV": 0, "conduction_spin_splitting_coefficient_α_eV_Å": 0}, "ground_state": {"method": "r²SCAN+rVV10", "program": "dft", "energy_above_hull_meV_per_atom": 41, "magnetic_order": "none"}, "notes_on_the_results": {"notes": ["Without the coupling, the valence edge at Γ has three levels within 22 meV. With it, the second pair of levels there lies 13 meV lower than the first, and the third 62 meV lower. The closest fit to one threefold level has a split-off energy of 53 meV. That doesn't count as a value, since without the coupling another level lies only 47 meV beyond them, and may be among those pairs.", "Without the coupling, the conduction edge isn't a threefold level that lies clear of the other bands, so it gets no split-off energy."]}, "run_times": {"this_property": ["r²SCAN single point, 2 runs (8 atoms): 8 s (49 k-points) and 11 s (121 k-points) on 4 vCPUs (Intel Xeon).", "r²SCAN single point with band energies, 2 runs (8 atoms, 49 k-points): 18 s (bands at 25 k-points) and 24 s (bands at 40 k-points) on 4 vCPUs (Intel Xeon).", "r²SCAN+SOC single point with band energies (8 atoms, 49 k-points, with a search for the band edges over many further k-points): 13 s on 16 vCPUs (Intel Xeon).", "Together these used 7.5 vCPU-minutes."]}}